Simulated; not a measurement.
{"formula": "LaIrPtAl2", "space_group": "P4/nmm", "property": "relaxed structure and formation energy", "method": {"name": "r²SCAN", "program": "our DFT code", "known_error": "On alloys and other crystals with few anions or none in our tests, it missed measured formation enthalpies by 0.05 eV per atom and volumes by 1.5% on average. Its competing phases and elements may have used one too. Put on one zero, their energies agreed within 0.13 meV per atom in nine of ten, but about one magnetic run in fifty ended in another state."}, "notes": ["A learned potential took the relaxation's first steps, and DFT finished it. No distortion of lower symmetry was looked for, except any that an order of spins or orbitals brings, so the crystal may be unstable against one.", "The values with spin–orbit coupling rest on a further run, with no atom moved. All the others leave it out. In our tests on six compounds, our DFT code and VASP differed by 0.01 eV per atom on average in the coupling's effect on the formation energy.", "The hull is built from a list of measured and predicted phases of these elements, in the same method. Most of those were relaxed by a learned potential and then loosely by DFT, which in a few left the potential's cell as it was.", "In our tests the cohesive energies of 22 transition metals missed by 0.4 eV per atom on average, and a compound carries its elements' errors in proportion.", "The states at the Fermi level are averaged over about 0.1 eV.", "A label such as Al1 counts that element's sites, in the structure's order.", "The formation energy is relative to double hcp La, fcc Ir, fcc Pt and fcc Al.", "Our list of phases has no other structure of this formula, so none was compared."], "values": {"formation_energy_eV_per_atom": -1.117, "energy_above_hull_meV_per_atom": 0, "cohesive_energy_eV_per_atom": 5.9, "band_gap_eV": 0.0, "states_at_fermi_level_per_eV_per_atom": 0.55, "unenhanced_sommerfeld_coefficient_mJ_per_K2_per_mol_of_atoms": 1.29, "density_g_per_cm3": 10.06, "volume_Å3_per_atom": 19.15, "magnetic_order": "none", "formation_energy_with_spin_orbit_eV_per_atom": -1.105, "band_gap_with_spin_orbit_eV": 0.0, "states_at_fermi_level_with_spin_orbit_per_eV_per_atom": 0.54, "dimensions_of_bonding": 3, "is_polar": false, "nearest_neighbours_Å": {"Ir–Al": 2.48, "Pt–Al": 2.54, "La–Ir": 3.25}, "neighbours": {"La": "4 Ir at 3.25 Å, 8 Al (4 at 3.30 and 4 at 3.43 Å) and 4 Pt at 3.34 Å", "Ir": "4 Al at 2.48 Å, 4 Ir at 3.07 Å and 4 La at 3.25 Å", "Pt": "5 Al (1 at 2.54 and 4 at 2.55 Å) and 4 La at 3.34 Å", "Al1": "4 Pt at 2.55 Å, 4 Al at 3.07 Å and 4 La at 3.43 Å", "Al2": "4 Ir at 2.48 Å, 1 Pt at 2.54 Å and 4 La at 3.30 Å"}, "lowest_mixture_of_other_formulas": [{"formula": "La3Pt4Al4", "space_group": "Immm", "share_of_atoms": 0.55, "formation_energy_eV_per_atom": -1.185, "structure_is_from": "Alexandria"}, {"formula": "LaIr2Al2", "space_group": "P4/nmm", "share_of_atoms": 0.25, "formation_energy_eV_per_atom": -0.966, "structure_is_from": "OQMD"}, {"formula": "IrAl", "space_group": "Pm-3m", "share_of_atoms": 0.2, "formation_energy_eV_per_atom": -1.037, "structure_is_from": "the Materials Project"}], "energy_above_that_mixture_meV_per_atom": -17}, "structure": {"origin_choice": 2, "cell": {"a": 4.34, "c": 10.171}, "sites": [["La", "2c", 0.25, 0.25, 0.2383], ["Ir", "2a", 0.75, 0.25, 0], ["Pt", "2c", 0.25, 0.25, 0.6318], ["Al", "2b", 0.75, 0.25, 0.5], ["Al", "2c", 0.25, 0.25, 0.8817]], "relaxed_in": "r²SCAN", "before_relaxation": {"source": "a guess, made by putting other elements into another crystal's structure, and relaxing or resizing it with learned potentials", "space_group": "P4/nmm", "origin_choice": 2, "cell": {"a": 4.354, "c": 10.129}, "sites": [["La", "2c", 0.25, 0.25, 0.2337], ["Ir", "2a", 0.75, 0.25, 0], ["Pt", "2c", 0.25, 0.25, 0.6266], ["Al", "2b", 0.75, 0.25, 0.5], ["Al", "2c", 0.25, 0.25, 0.8796]]}}, "notes_on_the_results": {"notes": ["The relaxed crystal is itself among the listed phases, one built by analogy with a form of LaPdPtAl₂.", "No lower state came from starting with parallel or opposed spins."]}, "run_times": {"relaxation_and_ground_state": ["The learned potential PET-MAD, first guess at the structure, which DFT may not use (10 atoms): 11 s on 4 vCPUs (AMD EPYC).", "Our DFT code, r²SCAN single point, 8 runs (10 atoms): from 9 s (192 k-points, light settings) to 23 s (192 k-points, spin-polarised, light settings) on 4 vCPUs (AMD EPYC), summing to 2.1 min.", "Our DFT code, r²SCAN single point, 4 runs (20 atoms, spin-polarised, light settings): from 14 s (98 k-points) to 23 s (96 k-points) on 16 vCPUs (AMD EPYC), summing to 74 s.", "Our DFT code, r²SCAN relaxation (10 atoms, 196 k-points, 4 steps): 18 s on 4 vCPUs (AMD EPYC).", "Our DFT code, r²SCAN single point with band energies (10 atoms, 256 k-points, bands at 126 k-points): 12 s on 16 vCPUs (AMD EPYC).", "Our DFT code, r²SCAN single point with density of states (10 atoms, 147 k-points, 1,176-point k-mesh for the density of states): 6 s on 16 vCPUs (AMD EPYC).", "Our DFT code, r²SCAN+SOC single point with density of states (10 atoms, 147 k-points, 1,176-point k-mesh for the density of states): 17 s on 16 vCPUs (AMD EPYC).", "Together these used 39 vCPU-minutes."]}}